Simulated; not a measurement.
{"fragment": "Si2H6", "formula": "Si2H6", "covered_by": "Cl*, 6 in the cell, or 5.9 a nm²", "face": "Ru(0001)", "about": "Part of a network of reactions for the thermal atomic layer deposition of Ru on itself. The slab was cut from the crystal at rev-vdW-DF2's lattice (a = 2.711, c = 4.276 Å), and is 6.4 Å thick, with its lowest 50% of atoms held. In rev-vdW-DF2's tests of this slab with Cl, CO and an adatom, a finer k-mesh than the energies' moved an energy of adsorption by up to 0.01 eV (0.5%), a wider cell (where the site was the same) by 0.01 eV (0.6%), and more held layers by 0.07 eV (3.3%), where the percentages are of those energies' mean size.", "method": "Plane-wave PAW DFT in our DFT code. rev-vdW-DF2 made the structures and vibrations, from starts that learned potentials proposed, and r²SCAN+rVV10, optB88-vdW and RPBE are single points on those structures. optB88-vdW is close kin to rev-vdW-DF2, so their agreement shows little. RPBE has no dispersion, so it binds large fragments too weakly, to the slab and to each other. A star marks what is adsorbed. Energies are electronic, with no zero-point energy unless they say so. PET-MAD ran with D3 dispersion. The slab is Ru64, with its lowest 32 atoms held, in a cell of 1.02 nm² by 25 Å, with a dipole correction. Its k-mesh is 2×2 shifted for structures and 3×3 shifted for energies, which are extrapolated from a Gaussian smearing of 0.2 eV. Each energy had a search for lower electronic states. rev-vdW-DF2's also tested for a magnet, and the other methods have spin only where it found one. In a bond or a structure the slab's atoms are marked (s) and the layer's (l), and z is from the slab's highest atom under the layer alone. Atoms count as bonded within 1.22 times the sum of their covalent radii plus 0.1 Å, and hollows of different stacking aren't told apart. Wavenumbers are with the slab held still, so by the reduced mass the stretch of a bond to one of its atoms is too low, by up to about half where that atom is much the lighter. The layer is held still too, so the stretch of a heavy atom's bond to one of its light atoms can be several times too low. The layer's copies are spectators, and whatever the equation names is added to them. Every structure has that same count, which stay whole on the slab but are arranged anew, and its energy is taken against the layer alone, as its own search arranged it, which needn't be the lowest way. What is added can squeeze the spectators into the rest of a small cell, which can cost more than on a wide face at this coverage. Only a metal atom that is added, bare or in a complex, may bond to spectators, and not if one of its ligands is their like. Any other bond to one counts as another species, and so as another step. Whether such a layer would form, or last at a process's temperature, isn't tested here.", "the_layer_alone_in_rev-vdW-DF2": {"copies_by_their_bonds": {"Cl to 3 Ru": 4, "Cl to 2 Ru": 2}}, "known_errors": ["Against 9 binding energies of H, O and small molecules on Ru, Rh and Ir, derived from measurements, the mean absolute error was 0.33 eV (29% of the mean size) in rev-vdW-DF2, 0.49 (43%) in r²SCAN+rVV10, 0.33 (29%) in optB88-vdW and 0.29 (25%) in RPBE. In rev-vdW-DF2, all of them were too strong. RPBE's error is mostly that of NH₃ and two alkanes, which it binds too weakly or not at all. In rev-vdW-DF2, 7 differences between them of over 0.2 eV (0.61 on average) were 25% off, and 100% had the right sign. So rev-vdW-DF2 missed our pass mark (0.2 eV and 25%, with differences under 50% off and 85% right in sign). Trends between faces are barely tested. No measured case had a halogen, a precursor or a large ligand, or was on Mo or a compound.", "That check is of clean faces. Among spectators only two values were checked, water's binding among O on Ru and CO's barrier to burning among O on Rh (with 0.44 of a layer, against the measured 0.5), and the mean absolute error was 0.18 eV (20% of the mean size) in rev-vdW-DF2, 0.33 (37%) in r²SCAN+rVV10, 0.18 (21%) in optB88-vdW and 0.27 (30%) in RPBE. These are too few for a pass.", "A lower arrangement may exist. A fragment that is no step's reactant has seldom had such a start.", "Of 161 random states and tops on covered faces, a search twice as long from another seed found one lower by over 0.1 eV for 29 (18%), by 1.12 eV at most, and only a higher one for 25. It found one for 1 of the 2 that had none.", "In 14 random cases with no spin in the narrower cells, VASP's r²SCAN+rVV10 gave the saddles' heights over their two ends within 0.008 eV of this program's on average (1.0% of their mean size), and 0.04 eV at worst."], "search": "The learned potential PET-MAD relaxed 56 starts, and then 48 changes to the lowest. The starts brought the free molecule down onto the layer or into a hole in it, so a lower form may lie behind a barrier. Some were set aside, as it broke up (21 starts). Another learned potential relaxed the lowest again. DFT relaxed 3 of the proposed structures.", "reaction": "Si2H6(g) → Si2H6*", "entrance": "PET-MAD pressed the molecule through the layer onto the slab and lifted it off in several ways, and DFT relaxed only the highest point of the lowest one or two, with the height of its centre held and springs that keep its bonds from stretching far, which can raise it. A point whose layer then moved by over 0.8 Å is passed over, so the easiest way in may be lower. It lay 4.9 Å from the slab, and at -0.15 eV against the free molecule in rev-vdW-DF2. So no clear barrier over the gas was seen, but the potential may hide one further in.", "in_rev-vdW-DF2": {"bonded": "Si to 2 Ru; H to 1 Ru (×3); Si to 3 Ru", "bonds_to_the_slab_Å": {"Si1–Ru(s)": [2.39, 2.56], "H3–Ru(s)": [1.74], "Si5–Ru(s)": [2.37, 2.38, 2.39], "H7–Ru(s)": [1.69], "H8–Ru(s)": [1.7]}, "own_bonds_Å": {"Si1–H2": 1.49, "Si1–H3": 1.67, "Si1–H4": 1.5, "Si1–Si5": 2.83, "Si5–H6": 1.49, "Si5–H7": 1.83, "Si5–H8": 1.76}, "bader_charge_e": 0.58, "bader_charges_e": {"Si1": 1.91, "H2": -0.62, "H3": -0.44, "H4": -0.63, "Si5": 1.58, "H6": -0.6, "H7": -0.3, "H8": -0.33}, "work_function_eV": {"the_layer_alone": 5.26, "with_it": 5.53}, "wavenumbers_cm-1": "164 187 204 253 305 346 391 413 429 515 544 597 648 678 763 941 956 1262 1525 1714 1717 2114 2154 2167", "to_the_nearest_spectators_Å": ["H3–Cl(l) 2.55", "Si1–Cl(l) 3.45", "Si1–Cl(l) 3.50"]}, "notes": ["On the clean face it relaxed to SiH2* + SiH* + 3 H*."], "doubts": ["Some of these results are doubtful; see the notes after them."], "notes_on_the_results": {"doubts": ["On PET-MAD 21 of 56 starts of Si2H6* broke up, so it may split where it reaches the slab, as most of those starts put it in a ready hole in the layer. Its state is only the lowest that stayed whole."]}, "run_times": ["a search for a fragment's layers with the learned potential PET-MAD (77 atoms): 969 s on 16 vCPUs (AMD EPYC).", "anneals by molecular dynamics, and relaxations with a learned potential, and not DFT (70 atoms): 92 s on one shared H100.", "relaxations with a learned potential, and not DFT, 2 runs (70 to 78 atoms): 1 to 2 s each on one shared H100.", "rev-vdW-DF2 relaxation of a slab in our DFT code, 7 runs (70 to 78 atoms): 33 to 138 s each on 16 vCPUs (AMD EPYC).", "rev-vdW-DF2 single point on a slab in our DFT code, with a search for lower electronic states, 7 runs (70 to 78 atoms): 26 to 637 s each on 16 vCPUs (AMD EPYC, Intel Xeon).", "a search for a fragment's poses with the learned potential PET-MAD (72 atoms): 152 s on 16 vCPUs (AMD EPYC).", "a search for a fragment's poses among spectators with the learned potential PET-MAD (78 atoms): 370 s on 16 vCPUs (AMD EPYC).", "r²SCAN+rVV10 single point on a slab in our DFT code, with a search for lower electronic states, 4 runs (70 to 78 atoms): 119 to 167 s each on 16 vCPUs (AMD EPYC).", "optB88-vdW single point on a slab in our DFT code, with a search for lower electronic states, 4 runs (70 to 78 atoms): 41 to 66 s each on 16 vCPUs (AMD EPYC).", "RPBE single point on a slab in our DFT code, with a search for lower electronic states, 4 runs (70 to 78 atoms): 38 to 90 s each on 16 vCPUs (AMD EPYC, Intel Xeon).", "rev-vdW-DF2 force constants of an adsorbate by finite differences in our DFT code, 2 runs (78 atoms): 347 to 888 s each on 16 vCPUs (AMD EPYC, Intel Xeon).", "rev-vdW-DF2 relaxation with a molecule's height held in our DFT code, with the learned potential PET-MAD choosing the steps, 2 runs (78 atoms): 113 to 204 s each on 16 vCPUs (AMD EPYC, Intel Xeon)."]}